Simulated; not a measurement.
{"formula": "CuInGa4Se8", "space_group": "P-42m", "property": "dielectric response", "method": {"name": "r²SCAN perturbation theory for the field, and r²SCAN+rVV10 finite displacements for the vibrations, at 0 K", "program": "dft", "known_error": "In our tests against measurements, in r²SCAN, electronic permittivities over 5, in transition metals' compounds, were typically 16% too high (12 crystals), and static ones under 20 in those compounds were 13% off (10, mostly measured at room temperature)."}, "notes": ["In our tests on crystals that have gaps under 1.5 eV and no Pb or Bi, the electronic permittivity was up to 40% off.", "Our six compounds of Cu had electronic permittivities 15 to 38% too high.", "The indices and the reflectance, at normal incidence, hold well below the gap and above the vibrations, and the polarisability is by Clausius and Mossotti's relation. A single permittivity is a mean over directions, and the single index and the reflectance follow from the mean electronic permittivity. The principal indices are listed lowest first, and the birefringence is their spread.", "Tensors have x along a and y in the plane of a and b, and a Born tensor is that of the atom at its site's listed position, with a row for each direction of the field. An element's sites are numbered in the structure's order.", "The listed frequencies are harmonic, at Γ and transverse, with each degenerate set given once. Stability away from Γ wasn't calculated.", "The static permittivity is for a cell that keeps its shape, so it leaves out any part from a piezoelectric strain.", "The remaining notes are on the crystal's structure and ground state.", "r²SCAN+rVV10 puts Cu's and Ag's filled d levels too high, so such a compound's gap is typically 0.6 to 1.1 eV too narrow, and can close."], "caution": "Some of these results are doubtful; see the notes after them.", "values": {"static_permittivity": 11.1, "electronic_permittivity": 7.91, "ionic_permittivity": 3.22, "refractive_index": 2.81, "principal_refractive_indices": [2.8, 2.8, 2.84], "birefringence": 0.04, "reflectance_below_the_gap": 0.226, "electronic_polarisability_Å3_per_formula_unit": 56.3, "static_permittivity_tensor": [[11.4, 0, 0], [0, 11.4, 0], [0, 0, 10.6]], "electronic_permittivity_tensor": [[7.84, 0, 0], [0, 7.84, 0], [0, 0, 8.07]], "born_charges_e": [{"site": "Cu", "mean": 0.77, "tensor": [[0.76, 0, 0], [0, 0.76, 0], [0, 0, 0.77]]}, {"site": "In", "mean": 2.91, "tensor": [[2.57, 0, 0], [0, 2.57, 0], [0, 0, 3.6]]}, {"site": "Ga", "mean": 2.65, "tensor": [[2.82, -0.54, 0], [0.56, 2.9, 0], [0, 0, 2.23]]}, {"site": "Se1", "mean": -2.06, "tensor": [[-2.03, 0.63, -0.4], [0.63, -2.03, -0.4], [-0.25, -0.25, -2.11]]}, {"site": "Se2", "mean": -1.51, "tensor": [[-1.66, 0.86, 0.11], [0.86, -1.66, 0.11], [-0.11, -0.11, -1.21]]}], "infrared_active_frequencies_cm-1": [51, 60, 71, 79, 98, 105, 108, 151, 176, 185, 191, 209, 217, 222, 250, 256, 269], "permittivity_that_each_adds": [0.0, 0.15, 0.07, 0.01, 0.07, 0.35, 0.01, 0.02, 0.48, 0.0, 0.68, 0.05, 0.22, 0.18, 0.55, 0.09, 0.3], "other_optical_frequencies_cm-1": [78, 81, 91, 144, 177, 181, 192, 201, 240, 249, 286], "highest_polar_longitudinal_frequency_cm-1": 285}, "structure": {"cell": {"a": 5.459, "c": 11.344}, "sites": [["Cu", "1a", 0, 0, 0], ["In", "1b", 0.5, 0.5, 0.5], ["Ga", "4m", 0, 0.5, 0.2376], ["Se", "4n", 0.2212, 0.2212, 0.3729], ["Se", "4n", 0.2634, 0.2634, 0.8862]], "relaxed_in": "r²SCAN+rVV10", "starting_structure": "a calculated one, made by putting other elements into a structure from the Materials Project or the Crystallography Open Database and relaxing it with the learned potential PET-OMat"}, "ground_state": {"method": "r²SCAN+rVV10", "program": "dft", "energy_above_hull_meV_per_atom": 8, "magnetic_order": "none"}, "notes_on_the_results": {"notes": ["The least direct gap is only 0.82 eV in r²SCAN+rVV10, whose gaps are usually too narrow, so the electronic permittivity and the figures that grow with it may be too large. In our tests r²SCAN's ε∞ was 7% above measurement in GaAs, but 29% in Cu₂O, whose band edge has d states.", "Of the 3.22 that the ions add to the mean permittivity, 0.68 comes from the vibration at 191 cm⁻¹ (kinetic energy 57% Se and 37% Ga), 0.55 from that at 250 cm⁻¹ (59% Ga and 41% Se) and 0.48 from that at 176 cm⁻¹ (47% Cu, 39% Se and 14% Ga). The lowest vibration that adds 0.1 or more is at 60 cm⁻¹ (46% Se, 25% Ga and 20% Cu), and adds 0.15. The polar vibrations' mean frequency, weighted by what each adds and taken over inverse squares, is 144 cm⁻¹.", "The lowest optical vibration's kinetic energy is 51% Se, 28% Ga and 13% In, and the highest one's 65% Ga and 35% Se."]}, "run_times": {"this_property": ["r²SCAN+rVV10 finite-difference Γ-point phonons with their ground state (14 atoms, 64 k-points): 3.3 min on 16 vCPUs (Intel Xeon).", "r²SCAN DFPT permittivity and Born charges with their ground state (14 atoms, 64 k-points, 216-point k-mesh for the density and further k-points of its own for the field's response): 2.4 min on 16 vCPUs (AMD EPYC).", "Together these used 91 vCPU-minutes."]}}